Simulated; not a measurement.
{"formula": "Li2CuBr4", "space_group": "C2/m", "property": "orbital make-up of the electronic states", "method": {"name": "r²SCAN+U (U = 3 eV on Cu), with Löwdin's projections of the states", "program": "our DFT code", "known_error": "In our tests on eleven compounds of Cr to Ni, VASP's U, which acts on other orbitals than our DFT code's, gave the d states 1 to 9 points more of the valence edge, in one made the lowest empty state another band's, and moved the d states' centre up by up to 0.4 eV and the anion's p down by up to 0.6 in the five where those were compared, while another choice of orbitals often changes a share by 10 to 60% of itself."}, "notes": ["Our DFT code projects the states on free atoms' orbitals, made orthogonal by Löwdin's method, and our own script averages over energy, so counts and shares are approximate.", "A shell's centre is the mean energy of the middle 80% of its filled states, over all its element's atoms, and its marks are the means around their 10% and 90% points. Its count includes its share of the bonds, so a formally empty shell has one too.", "Energies are from the valence-band top, and states are counted down to −12 eV, or −17 for Br 4p. A shell may have gaps between its marks, so its centre is a mean and needn't be a level. Weight in a distant band can pull a mark far out, and the centre too.", "The U lowers the filled states of the shell that it acts on and raises the empty ones, so these figures depend on its size.", "The shares of the highest filled and the lowest empty state are means over any states that are degenerate with them. Those within 0.3 eV can differ, since a flatter band nearby can outweigh that state.", "The rest of the states lies in shells that aren't named, such as most elements' outer s, or in no orbital, as between the atoms. Most metals' empty p shells aren't projected on, so their neighbours' counts and shares take in part of that weight.", "These states are calculated without spin–orbit coupling, which would split Br 4p.", "The remaining notes are on the crystal's structure and ground state.", "In our tests on five chlorides and bromides, the gap in r²SCAN with a U was up to 1.5 eV too narrow.", "r²SCAN+U can choose the wrong magnetic order, or give one to a crystal that really has none."], "caution": "The crystal's structure or ground state is in some doubt; see the notes after the results.", "structure": {"cell": {"a": 7.833, "b": 10.559, "c": 3.923, "beta": 93.71}, "sites": [["Li", "4e", 0.25, 0.25, 0], ["Cu", "2c", 0, 0, 0.5], ["Br", "4h", 0, 0.235, 0.5], ["Br", "4i", 0.2402, 0, 0.9328]], "relaxed_in": "r²SCAN+U (U = 3 eV on Cu)", "starting_structure": "a calculated one, made by putting other elements into a structure from the Materials Project or the Crystallography Open Database and relaxing it with the learned potential PET-OMat"}, "values": {"filled_shells": {"Cu 3d": {"electrons_per_atom": 9.5, "centre_eV": -3.27, "lower_mark_eV": -4.5, "upper_mark_eV": -1.8}, "Br 4p": {"electrons_per_atom": 5.6, "centre_eV": -1.85, "lower_mark_eV": -3.7, "upper_mark_eV": -0.5}}, "shares_within_0.3_eV_of_the_valence_band_top_percent": {"Br 4p": 87, "Cu 3d": 12, "the rest": 1}, "shares_within_0.3_eV_of_the_conduction_band_bottom_percent": {"Br 4p": 54, "Cu 3d": 44, "the rest": 2}, "shares_of_the_highest_filled_state_percent": {"Br 4p": 87, "Cu 3d": 13, "the rest": 1}, "shares_of_the_lowest_empty_state_percent": {"Br 4p": 51, "Cu 3d": 47, "the rest": 2}}, "ground_state": {"method": "r²SCAN+U", "program": "our DFT code", "energy_above_hull_meV_per_atom": 21, "magnetic_order": "antiferromagnetic"}, "notes_on_the_results": {"notes": ["The remaining notes are on the crystal's structure and ground state.", "The electrons with a U may settle in several states, and this is the lowest that a search found in this cell."]}, "run_times": {"this_property": ["Our DFT code, r²SCAN+U single point with density of states (14 atoms, 4×4×4 k-mesh, 567-point k-mesh for the density of states, spin-polarised): 32 s on 16 vCPUs (Intel Xeon)."]}}